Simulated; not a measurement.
{"step": "SiH3CH3* → CH3* + SiH3*", "face": "C54-TiSi₂(111)", "about": "Part of a network of reactions for the thermal atomic layer deposition of TiSi2 on itself. The slab was cut from the crystal at rev-vdW-DF2's lattice (a = 4.805, b = 8.267, c = 8.541 Å), and is 6.9 Å thick, with its lowest 42% of atoms held and Si outermost. In rev-vdW-DF2 it had the lowest surface energy of 26 endings of 9 low-index faces that aren't polar, each in its smallest cell, at chemical potentials midway between those of the film's equilibria with its two neighbouring solids. In rev-vdW-DF2's tests of this slab with Cl, CO and an adatom, a finer k-mesh than the energies' moved an energy of adsorption by up to 0.01 eV (1.1%), a wider cell (where the site was the same) by 0.006 eV (0.5%), and more held layers by 0.04 eV (3.5%), where the percentages are of those energies' mean size. The film is taken to be this form of the crystal, though it may grow in another, or be amorphous.", "method": "Plane-wave PAW DFT in our DFT code. rev-vdW-DF2 made the structures and vibrations, from starts that learned potentials proposed, and r²SCAN+rVV10, optB88-vdW and RPBE are single points on those structures. optB88-vdW is close kin to rev-vdW-DF2, so their agreement shows little, and RPBE has no dispersion, so it binds large fragments too weakly. A star marks what is adsorbed. Each fragment is alone in its cell on a clean face, where a film that grows is crowded and rough. Energies are electronic, with no zero-point energy unless they say so. The slab is Ti24Si48, with its lowest 30 atoms held, in a cell of 1.36 nm² by 25 Å, with a dipole correction. Its k-mesh is 2×2 shifted for structures and 3×3 for energies, which are extrapolated from a Gaussian smearing of 0.2 eV. Each energy had a search for lower electronic states. rev-vdW-DF2's also tested for a magnet, and the other methods have spin only where it found one. Wavenumbers are with the slab held still, so by the reduced mass the stretch of a bond to one of its atoms is too low, by up to about half where that atom is much the lighter. Reactants and products are each at their lowest found, and apart, from runs that aren't among those timed here. For a metal complex that any cycle doses, a whole silane, H2, O2, O3 and N2O, that is only among the forms in which it lands from the gas. Free molecules and solids were relaxed in rev-vdW-DF2 too, in cells and meshes of their own, and each method has one cutoff for them and the slab. Atoms count as bonded within 1.22 times the sum of their covalent radii plus 0.1 Å, and hollows of different stacking aren't told apart.", "search": "The learned potential PET-MAD began 18 scans and 40 guesses with the bonds half made, and refined the lowest, which it also tried at 24 other places. Another learned potential climbed from 32 copies of the lowest tops. DFT tried 3 of the lowest paths, and a lower one may exist. Moves between sites and conformers are taken to be faster than the step. One calculator jumped between all these structures, which is the likely cause of any warning on its trajectory's energy.", "known_errors": ["Against 15 barriers of small molecules on Ru, Rh, Ir and NiAl, derived from measurements (three are those of functionals that match molecular beams, one of them RPBE), the mean absolute error was 0.41 eV (46% of the mean size) in rev-vdW-DF2, 0.50 (55%) in r²SCAN+rVV10, 0.35 (39%) in optB88-vdW and 0.16 (18%) in RPBE. On average rev-vdW-DF2 put the 7 from the gas 0.56 eV (77%) too low, the 5 splittings on the surface 0.29 eV (31%) too low and the 3 recombinations 0.28 eV (22%) too high. In rev-vdW-DF2, 29 differences between them of over 0.2 eV (0.87 on average) were 58% off, and 86% had the right sign. So rev-vdW-DF2 missed our pass mark (0.2 eV and 25%, with differences under 50% off and 85% right in sign). RPBE met it. Trends between faces are barely tested. No measured case had a halogen, a precursor or a large ligand, or was on Mo or a silicide.", "A random 162 steps were searched again on PET-MAD alone, about three times as hard and from another seed. In rev-vdW-DF2 its top was over 0.1 eV lower (about 14% of a typical barrier) in 24, and that much higher in 11. Only 10 of the lower ones were converged saddles that lead to the products, and those were at most 0.5 eV lower.", "As a test of the program alone, VASP made r²SCAN+rVV10 single points on the same structures for 1099 steps of smaller fragments without spin. Its barriers differed from our DFT code's by a mean 0.004 eV (0.6% of their mean size), and by at most 0.03."], "outcome": "The top is a saddle that was converged on DFT's forces, with a negative curvature along its mode. DFT relaxations from its two sides gave the structures before and after it. Those could stop at 0.05 eV/Å, so either may be a shelf and no true minimum.", "top_above_the_reactants_eV": {"rev-vdW-DF2": 0.81, "r²SCAN+rVV10": 0.81, "optB88-vdW": 0.89, "RPBE": 0.86, "range": "0.08 eV, 9% of their mean size (0.08 eV without RPBE)"}, "top_above_the_free_molecule_eV": {"rev-vdW-DF2": 0.38, "r²SCAN+rVV10": 0.36, "optB88-vdW": 0.47, "RPBE": 1.05, "range": "0.69 eV, 122% of their mean size (0.11 eV without RPBE)", "signs": "agree"}, "reaction_energy_eV": {"rev-vdW-DF2": 0.06, "r²SCAN+rVV10": 0.03, "optB88-vdW": 0.14, "RPBE": 0.16, "range": "0.13 eV, of values near zero (0.11 eV without RPBE)", "signs": "too near zero to tell"}, "rates": {"about": "By transition-state theory, at kT/h over the highest in free energy of the top and the two sides, with no tunnelling, diffusion or count of equivalent paths. Where two fragments meet, a constant is per site, and is to be multiplied by both coverages. The adsorbate's atoms vibrate harmonically on a rigid slab, with imaginary modes and those under 50 cm⁻¹ raised to that, which understates the entropy of what is loosely bound.", "°C": [200, 300, 400], "forward": {"rev-vdW-DF2_zero_point_change_to_the_top_eV": -0.03, "rev-vdW-DF2_prefactor_over_the_top_at_300_°C_per_s": "4.2e+11", "log10_rate_constant_per_s": {"rev-vdW-DF2": [3.4, 4.8, 5.8], "r²SCAN+rVV10": [3.3, 4.8, 5.8], "optB88-vdW": [2.4, 4.0, 5.2], "RPBE": [2.8, 4.4, 5.4], "range": [1.0, 0.8, 0.6], "range_without_RPBE": [1.0, 0.8, 0.6]}}, "backward": {"rev-vdW-DF2_zero_point_change_to_the_top_eV": 0.0, "rev-vdW-DF2_prefactor_over_the_top_at_300_°C_per_s": "4.1e+12", "log10_rate_constant_per_s": {"rev-vdW-DF2": [4.7, 6.1, 7.0], "r²SCAN+rVV10": [4.2, 5.7, 6.7], "optB88-vdW": [4.5, 5.9, 6.9], "RPBE": [5.1, 6.4, 7.4], "range": [0.9, 0.7, 0.7], "range_without_RPBE": [0.5, 0.4, 0.3]}}, "from_the_gas": {"about": "Of an ideal gas that is trapped at every collision, and then either leaves or takes this step, on 15 sites a nm².", "collisions_per_site_and_s_at_10_Pa": [12000.0, 11000.0, 10000.0], "log10_chance_per_collision": {"rev-vdW-DF2": [-8.2, -7.4, -6.8], "r²SCAN+rVV10": [-8.0, -7.2, -6.6], "optB88-vdW": [-9.1, -8.2, -7.4], "RPBE": [-15.3, -13.3, -11.8], "range": [7.3, 6.1, 5.2], "range_without_RPBE": [1.1, 1.0, 0.8]}}}, "in_rev-vdW-DF2": {"apart": {"SiH3CH3*": "Si to 1 Ti; H to 1 Ti", "CH3*": "C to 1 Si", "SiH3*": "Si to 1 Si and 1 Ti; H to 1 Ti"}, "along_the_path": {"before": {"eV_against_the_top_on_the_structures_mesh": -0.81, "parting_C1–Si5_Å": 1.88, "bonded": "Si to 1 Ti; H to 1 Ti"}, "top": {"eV_against_the_top_on_the_structures_mesh": 0.0, "parting_C1–Si5_Å": 2.27, "bonded": "C to 1 Si; Si to 1 Si and 1 Ti; H to 1 Ti"}, "after": {"eV_against_the_top_on_the_structures_mesh": -0.46, "parting_C1–Si5_Å": 3.13, "bonded": "C to 1 Si; Si to 1 Si and 1 Ti; H to 1 Ti"}}, "at_the_top": {"bonds_to_the_slab_Å": {"C1–Si(s)": [2.18], "Si5–Si(s)": [2.35], "Si5–Ti(s)": [2.63], "H7–Ti(s)": [1.83]}, "own_bonds_Å": {"C1–H2": 1.1, "C1–H3": 1.1, "C1–H4": 1.1, "C1–Si5": 2.27, "Si5–H6": 1.49, "Si5–H7": 1.67, "Si5–H8": 1.49}, "bader_charge_e": -0.48, "bader_charges_e": {"C1": -0.62, "H2": 0.03, "H3": 0.04, "H4": 0.04, "Si5": 1.88, "H6": -0.64, "H7": -0.59, "H8": -0.64}, "work_function_eV": {"clean": 4.68, "with_it": 4.3}, "d_band_centre_of_the_bonded_atoms_when_clean_eV": 1.13, "largest_move_of_a_slab_atom_Å": 0.34, "wavenumbers_cm-1": "136i 68 97 154 193 320 369 438 470 647 688 773 816 874 1152 1186 1372 1391 1444 2129 2143 2918 2994 3051", "structure_Å": "C1 0.00 0.00 2.29; H2 0.36 0.41 3.25; H3 -1.10 0.00 2.35; H4 0.38 -1.02 2.20; Si5 1.37 1.69 1.67; H6 0.74 2.67 2.60; H7 2.35 2.69 0.76; H8 2.49 0.95 2.34; Si(s) -0.01 0.53 0.17; Ti(s) 1.56 2.40 -0.86"}}, "notes": ["SiH3CH3* is taken as it lands from the gas, with no full bond from its Si to the slab. A form with one may be much lower, and may be the one in which it lands on another face.", "In RPBE the reactant lies above the free molecule at this structure, so that method's rates here mean little."], "run_times": ["a search for a fragment's poses with the learned potential PET-MAD (80 atoms): 201 s on 16 vCPUs (AMD EPYC).", "a search for a step's saddles with the learned potential PET-MAD (80 atoms): 1,254 s on 16 vCPUs (AMD EPYC).", "rev-vdW-DF2 search for a saddle and its ends in our DFT code, with the learned potential PET-MAD choosing the steps (80 atoms): 958 s on 16 vCPUs (AMD EPYC).", "rev-vdW-DF2 relaxation of a slab in our DFT code (72 atoms): 25 s on 16 vCPUs (AMD EPYC).", "rev-vdW-DF2 single point on a slab in our DFT code, with a search for lower electronic states, 3 runs (72 to 80 atoms): 14 to 333 s each on 16 vCPUs (AMD EPYC).", "r²SCAN+rVV10 single point on a slab in our DFT code, with a search for lower electronic states, 2 runs (72 to 80 atoms): 85 to 149 s each on 16 vCPUs (AMD EPYC).", "optB88-vdW single point on a slab in our DFT code, with a search for lower electronic states, 2 runs (72 to 80 atoms): 27 to 56 s each on 16 vCPUs (AMD EPYC).", "RPBE single point on a slab in our DFT code, with a search for lower electronic states, 2 runs (72 to 80 atoms): 19 to 34 s each on 16 vCPUs (AMD EPYC).", "searches for saddles and their ends with a learned potential, and not DFT (80 atoms): 18 s on one shared H100.", "rev-vdW-DF2 force constants of an adsorbate by finite differences in our DFT code, 2 runs (80 atoms): 352 to 412 s each on 16 vCPUs (AMD EPYC)."]}